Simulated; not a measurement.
{"formula": "Zr4FePt", "space_group": "P4/mcc", "property": "magnetic ordering temperature, exchange couplings and magnons", "method": {"name": "r²SCAN linear response, with a classical Monte Carlo", "program": "The DFT code and UppASD 6.0.2"}, "notes": ["The spins are turned slightly, with all the electrons free to relax, and the energy is mapped on E = −Σ J e·e over pairs of unit vectors, so a positive J favours parallel spins.", "The model leaves out anisotropy, which can hold a collinear order against a small gain.", "The Curie–Weiss temperature is much rougher than an ordering temperature, and can have the wrong sign where couplings compete.", "A coupling's neighbours are the number of such pairs that an atom of its first site has, on average.", "The values leave out spin–orbit coupling.", "The remaining notes are on the crystal's structure and ground state.", "r²SCAN puts the magnetic metals Cr, Fe and Co too low in energy beside many of their compounds, so one that has been made can seem unstable, most of all where that element is among its competing phases.", "r²SCAN can give a metal moments that are too large, or that the real one lacks, and can choose the wrong order."], "caution": "Some of these results are doubtful; see the notes after them.", "structure": {"cell": {"a": 6.579, "c": 5.475}, "sites": [["Zr", "8m", 0.1597, 0.3277, 0], ["Fe", "2a", 0, 0, 0.25], ["Pt", "2c", 0.5, 0.5, 0.25]], "relaxed_in": "r²SCAN", "starting_structure": "a calculated one from the Alexandria database"}, "values": {"curie_temperature_K": null, "mean_field_temperature_K": null, "curie_weiss_temperature_K": 298, "model_keeps_the_order": false, "magnon_bandwidth_meV": null, "mean_spins_with_what_they_induce_μB": {"Fe": 1.61}, "chief_couplings": [{"pair": "Fe–Fe", "distance_Å": 2.74, "neighbours": 2, "J_meV": 11.5}, {"pair": "Fe–Fe", "distance_Å": 5.47, "neighbours": 2, "J_meV": 18.2}, {"pair": "Fe–Fe", "distance_Å": 6.58, "neighbours": 4, "J_meV": -14.5}, {"pair": "Fe–Fe", "distance_Å": 7.13, "neighbours": 8, "J_meV": 8.9}, {"pair": "Fe–Fe", "distance_Å": 9.3, "neighbours": 4, "J_meV": 1.5}, {"pair": "Fe–Fe", "distance_Å": 10.8, "neighbours": 8, "J_meV": -0.7}, {"pair": "Fe–Fe", "distance_Å": 13.16, "neighbours": 4, "J_meV": 1.1}]}, "ground_state": {"method": "r²SCAN", "program": "dft", "energy_above_hull_meV_per_atom": 68, "magnetic_order": "ferromagnetic", "kind_of_order_is_decided_in_this_method": false}, "notes_on_the_results": {"notes": ["In this calculation it is a metal. The moment on Zr (0.10 μB) counts as induced, and not as a spin. Induced moments are by Hirshfeld's partitioning.", "All of one atom's couplings add up to: Fe +77.1 meV. The model fades them out between 12 and 24 Å, and each sum is of the faded ones, though the chief couplings are given whole.", "Cooled in UppASD, the model ends in another collinear order, 32 meV per spin below this order. That gain is 45.6% of the cooled state's energy. In that state the Fe–Fe pairs at 2.74 Å that are parallel in this order have a mean cosine of −1.00, and the Fe–Fe pairs at 6.58 Å that are parallel in this order have a mean cosine of −1.00.", "In a classical Monte Carlo (UppASD) the cooled state orders at 447 K, against 548 K in mean field. Since that state isn't the collinear order that was calculated, neither of its temperatures is given as a value. Couplings from small turns may not hold so far from the calculated order, so they suggest only that turning some spins would lower it.", "The response is on a k-mesh of 432 points, with a smearing of 0.1 eV.", "A metal's distant couplings converge slowly. In our test on 142 metals of up to 16 atoms, by the force theorem, a k-mesh 1.5 times as fine, with the couplings faded out by 36 Å, changed the mean-field temperature by a median 1%. It changed those stiffnesses and magnon speeds that we would give as values by a median 3%, and one in ten by over 14%, and it reversed the order's stability against small turns in 9 of the metals.", "The remaining notes are on the crystal's structure and ground state.", "The magnetic order is undecided, since the lowest states are too close to rank with confidence."]}, "run_times": {"this_property": ["r²SCAN single point (12 atoms, 72 k-points, spin-polarised, light settings): 14 s on 4 vCPUs (Intel Xeon).", "r²SCAN single point with exchange couplings (12 atoms, 432 k-points, spin-polarised): 9.2 min on 16 vCPUs (Intel Xeon).", "UppASD, classical Heisenberg Monte Carlo temperature scan with the model's ground state (2 spins and 492 couplings per cell, supercells of some thousands of spins): 6.4 min on 2 vCPUs (AMD EPYC).", "Together these used 2.7 vCPU-hours."]}}